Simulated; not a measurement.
{"formula": "AgCoS2", "space_group": "R3m", "property": "relaxed structure and formation energy", "method": {"name": "r²SCAN", "program": "dft", "known_error": "On compounds other than oxides and halides in our tests, it missed measured formation enthalpies by 0.06 eV per atom and volumes by 1.6% on average. Its competing phases and elements may have used any of our builds. Put on one zero, their energies agreed within 0.13 meV per atom in nine of ten, but about one magnetic run in fifty ended in another state."}, "notes": ["A learned potential took the relaxation's first steps, and DFT finished it. No distortion of lower symmetry was looked for, except any that an order of spins or orbitals brings, so the crystal may be unstable against one.", "The hull is built from a list of measured and predicted phases of these elements, in the same method. Most of those were relaxed by a learned potential and then loosely by DFT, which in a few left the potential's cell as it was.", "In our tests the cohesive energies of 22 transition metals missed by 0.4 eV per atom on average, and a compound carries its elements' errors in proportion.", "A label such as S1 counts that element's sites, in the structure's order.", "r²SCAN puts Cu's and Ag's filled d levels too high, so such a compound's gap is typically 0.6 to 1.1 eV too narrow, and can close."], "structure": {"cell": {"a": 3.365, "c": 20.04}, "sites": [["Ag", "3a", 0, 0, 0], ["Co", "3a", 0, 0, 0.156], ["S", "3a", 0, 0, 0.4295], ["S", "3a", 0, 0, 0.8791]], "relaxed_in": "r²SCAN", "before_relaxation": {"source": "a calculated one from the Alexandria database", "space_group": "R3m", "cell": {"a": 3.39, "c": 20.014}, "sites": [["Ag", "3a", 0, 0, 0], ["Co", "3a", 0, 0, 0.1555], ["S", "3a", 0, 0, 0.4303], ["S", "3a", 0, 0, 0.8776]]}}, "values": {"formation_energy_eV_per_atom": -0.36, "energy_above_hull_meV_per_atom": 45, "cohesive_energy_eV_per_atom": 3.74, "band_gap_eV": 0.75, "gap_is_direct": false, "least_direct_gap_eV": 1.03, "density_g_per_cm3": 5.85, "volume_Å3_per_atom": 16.37, "magnetic_order": "none", "dimensions_of_bonding": 3, "is_polar": true, "nearest_neighbours_Å": {"Co–S": 2.25, "Ag–S": 2.42}, "neighbours": {"Ag": "4 S (1 at 2.42 and 3 at 2.74 Å) [AgS₄, with angles of 76 and 135°]", "Co": "6 S (3 at 2.25 and 3 at 2.28 Å) [CoS₆ octahedron, angles 84 to 97°]", "S1": "3 Co at 2.28 Å and 3 Ag at 2.74 Å", "S2": "3 Co at 2.25 Å and 1 Ag at 2.42 Å"}, "shortest_distances_of_other_pairs_Å": {"Ag–Co": 3.13, "Ag–Ag": 3.36, "Co–Co": 3.36}, "lowest_mixture_of_other_formulas": [{"formula": "Co3S4", "space_group": "Fd-3m", "share_of_atoms": 0.438, "formation_energy_eV_per_atom": -0.541, "structure_is_from": "the Materials Project"}, {"formula": "Ag2S", "space_group": "Cmcm", "share_of_atoms": 0.375, "formation_energy_eV_per_atom": -0.125, "structure_is_from": "the Materials Project"}, {"formula": "CoS2", "space_group": "Pa-3", "share_of_atoms": 0.188, "formation_energy_eV_per_atom": -0.46, "structure_is_from": "the Materials Project"}], "energy_above_that_mixture_meV_per_atom": 10}, "notes_on_the_results": {"notes": ["Through its 4 S, Ag shares a face with 1 Co, and corners with 6 Ag (Ag–S–Ag 76°) and 9 Co. Through its 6 S, Co shares a face with 1 Ag, edges with 6 Co, and corners with 9 Ag.", "The formation energy is relative to fcc Ag, ferromagnetic fcc Co (lower in r²SCAN than its usual form) and orthorhombic S₈.", "The crystal lies 45 meV per atom above another structure of this formula, one from OQMD in space group R-3m. That structure has a formation energy of −0.405 eV per atom and 17.2 Å³ per atom, and is listed with 4 atoms in its primitive cell. On its own mesh of k-points, that structure's gap is 0.7 eV in r²SCAN (a full calculation, which looks between those k-points, may find it up to 1 eV narrower, or closed).", "No lower state came from starting with parallel or opposed spins.", "The band gap is indirect, from a point near k = (0.05, 0.05, 0) to a point near k = (0.29, 0, 0.86). The least direct gap lies at a point near k = (0.21, 0.21, 0). Here k is in the reciprocal axes of the conventional cell."]}, "run_times": {"relaxation_and_ground_state": ["The learned potential PET-OMat, first guess at the structure, which DFT may not use (4 atoms): 9 s on 4 vCPUs (AMD EPYC).", "r²SCAN single point, 9 runs: from 6 s (4 atoms, 256 k-points, light settings) to 34 s (8 atoms, 200 k-points, spin-polarised, light settings) on 4 vCPUs (AMD EPYC), summing to 2.2 min.", "r²SCAN relaxation (4 atoms, 338 k-points, 6 steps): 12 s on 4 vCPUs (AMD EPYC).", "r²SCAN single point with band energies, 3 runs (4 atoms, 432 k-points): from 8 s (bands at 38 k-points) to 12 s (bands at 215 k-points) on 4 vCPUs (AMD EPYC), summing to 28 s.", "Together these used 12 vCPU-minutes."]}}